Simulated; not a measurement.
{"formula": "Li3TbBi2", "space_group": "P-3m1", "property": "plasma frequency and Fermi velocity", "method": {"name": "r²SCAN", "program": "Our DFT code and BoltzTraP2 26.3.1", "known_error": "In our tests on 28 metals, its plasma frequencies missed the measured ones by 13% in the median and were mostly too high, most of all in the magnets Fe and FeSn, at 1.7 and 2.6 times the measured."}, "notes": ["BoltzTraP2 interpolated the bands from 506 irreducible k-points. The sums over the Fermi surface are at 300 K, without spin–orbit coupling. The plasma frequency is Drude's, unscreened. All electrons are taken to have one mean free path λ, which isn't calculated. Correlations that make electrons heavier are left out.", "The remaining notes are on the crystal's structure and ground state.", "Tb is calculated as trivalent, with its 4f electrons held in the core, so their moment and levels are left out. Its PAW file is pslibrary's, regenerated with an added f projector that was set by agreement with VASP.", "The ground state's values with spin–orbit coupling are our DFT code's without it, plus the changes that VASP finds in r²SCAN, since our DFT code can't add it with our PAW files that hold 4f electrons in the core."], "caution": "Some of these results are doubtful; see the notes after them.", "values": {"plasma_frequency_eV": 0.43, "rms_fermi_velocity_1e5_m_per_s": 2.85, "resistivity_times_mean_free_path_1e-16_ohm_m2": 830, "lowest_plasma_frequency_eV": 0.34, "highest_plasma_frequency_eV": 0.58, "resistivity_times_mean_free_path_along_best_axis_1e-16_ohm_m2": 556, "resistivity_times_mean_free_path_along_worst_axis_1e-16_ohm_m2": null}, "structure": {"cell": {"a": 4.634, "c": 7.329}, "sites": [["Li", "1a", 0, 0, 0], ["Li", "2d", "1/3", "2/3", 0.1479], ["Tb", "1b", 0, 0, 0.5], ["Bi", "2d", "1/3", "2/3", 0.7472]], "relaxed_in": "r²SCAN", "starting_structure": "a measured one from the Crystallography Open Database"}, "ground_state": {"method": "r²SCAN", "program": "our DFT code", "energy_above_hull_meV_per_atom": 0, "magnetic_order_without_4f_moments": "none"}, "notes_on_the_results": {"notes": ["The plasma frequency is 0.34 eV in the ab plane and 0.58 along c, with a root mean square of 0.43.", "The resistivity times λ is 1100 × 10⁻¹⁶ Ω m² in the ab plane and 556 along c, with a harmonic mean of 830. A product of over 999 isn't given as a value, since it is only rough, and the k-mesh's noise can make it far too low.", "In this method it has few carriers, whose number rests on a slight overlap of the bands, so these figures are only rough.", "The remaining notes are on the crystal's structure and ground state.", "The ground state's bands, in r²SCAN, touch or overlap only slightly, and that functional can close a real gap."]}, "run_times": {"this_property": ["Our DFT code, r²SCAN single point with band energies, 2 runs (6 atoms, 450 k-points): 7 s (bands at 80 k-points) and 9 s (bands at 173 k-points) on 4 vCPUs (AMD EPYC).", "Our DFT code, r²SCAN single point with band energies, 3 runs (6 atoms, 450 k-points): from 5 s (bands at 320 k-points) to 12 s (bands at 506 k-points) on 16 vCPUs (AMD EPYC), summing to 28 s.", "BoltzTraP2, band interpolation and Boltzmann transport, 3 runs (6 atoms, 4 bands): from 4 s (80 irreducible k-points) to 6 s (506 irreducible k-points) on 4 vCPUs (AMD EPYC), summing to 14 s.", "Together these used 9.5 vCPU-minutes."]}}